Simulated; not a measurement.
{"molecule": "AlCl2(OH2)", "what": "The cross section and rate for the ionisation of aquadichloroaluminium by electrons, with its polarisability, in the gas", "formula": "H2AlCl2O", "ligands": {"OH2": "aqua"}, "about": "Each species is calculated as one molecule in vacuum, in its lowest form found. Molecules are chosen to fill series, and some have never been made.", "series": ["The ions of MCl2(OH2), in the gas", "The ions of Al(OH2)X2, in the gas", "The ions of AlCl2L (L neutral), in the gas", "The ions of AlClₙ(OH2), in the gas"], "method": {"structure": "The lowest form found of the neutral, a doublet, from starts that the learned potential OrbMol-v2 proposed. It was relaxed in ωB97X-D3(BJ), in PySCF.", "cross_section": "The binary-encounter-Bethe (BEB) model of Kim and Rudd (Phys. Rev. A 50, 3954), a formula with no fitted constant, on the binding and kinetic energies of Hartree–Fock orbitals from PySCF 2.15.1. Those are in def2-TZVP. The level with the largest share (95%) of the orbital that ωB97X-D3(BJ)'s ion lacks is moved to ωB97M-V's vertical ionisation energy, as is any that lies above that, and the others keep Hartree–Fock's energies, which are often too deep. The rates depend strongly on those levels, so they're rougher than the peak. It's the total over all the ions that a collision gives, but leaves out excitation followed by autoionisation. Orbitals of like energies are listed together. Atoms beyond Ne have that basis uncontracted, and SBKJC core potentials, after Huo and Kim (Chem. Phys. Lett. 319, 576). Ionisation from those cores is left out.", "on_G₀W₀'s_levels": "The same sum, on ωB97X-D3(BJ)'s orbitals in that basis, with their binding energies from PySCF's G₀W₀ (density-fitted, by analytic continuation), and with no level moved. Each estimates a band of the photoelectron spectrum, without spin–orbit coupling, though beyond about 20 eV a real band often breaks up into satellites. Levels that DFT puts deeper than 40 eV only keep DFT's energies, and are marked so. A level's make-up is Löwdin's, in the free atoms' orbitals. Each spin has levels of its own, which only roughly stand for the ion's multiplets.", "dipole_and_polarisability": "ωB97M-V without its VV10 term, in PySCF, with all electrons in x2c-TZVPPall and diffuse functions. The polarisability is the electronic part alone, from the dipole in small static fields."}, "checks_against_measurements": ["On 13 measured peak cross sections of main-group molecules (etchants, CO2 and halides of Si, Ga, Ge and Sn), BEB on Hartree–Fock's levels is off by a mean of 1.54 Å² (20.6%), and it misses the limits that were set beforehand (20% in values, 50% in their differences, and 85% of those with the right sign). Its mean signed error is -9.8%, and its largest is 3.71 Å². Its differences between related molecules are 38% off, and 10 of the 11 that are clearly not zero have the right sign. On those 13, BEB on G₀W₀'s levels is off by 22.7%, and misses the limits too. On 7 more (alcohols, oxides of nitrogen and C2H2), which are too few to judge, the two are off by 12.5% and 20.6%, or 16.1% and 19.5% with a rough value for SiMe4.", "The rates, and the cross sections away from the peak, aren't checked.", "On 240 measured photoelectron bands up to 20 eV, of 50 small closed-shell molecules with no metal (matched in order), G₀W₀ is off by a mean of 0.24 eV (1.6%) and at most 1.0 eV, which passes the limit of 3% that was set beforehand. On 58 measured first bands of closed shells, many with heavy atoms, G₀W₀ is off by a mean of 0.15 eV (1.3%) and at most 0.5 eV, which passes the limit of 3% that was set beforehand. Radicals' aren't checked.", "On 16 measured polarisabilities (of hydrides, halides, three metallocenes and OsO4), ωB97M-V is off by a mean of 0.31 Å³ (3.6%), which passes the limit of 6% that was set beforehand, as do its trends. It had no case like this one, so this counts as unchecked."], "vertical_ionisation_energy_eV": {"ωB97M-V": 7.64, "PBE0-D3(BJ)": 7.86, "r²SCAN-D4": 7.87, "B2GP-PLYP-D3(BJ)": 7.77, "CCSD(T)": 7.77}, "Hartree–Fock_orbitals_[binding_eV,kinetic_eV,electrons]": [[8.4, 14.1, 1, "moved to the ionisation energy"], [12.0, 23.4, 2], [12.4, 23.2, 3], [12.6, 22.6, 2], [12.8, 20.9, 1], [13.4, 22.6, 1], [13.7, 22.6, 1], [14.5, 23.9, 1], [15.0, 23.8, 1], [17.9, 57.2, 2], [19.9, 52.7, 2], [22.7, 49.5, 2], [28.9, 14.3, 4], [40.0, 71.6, 2], [562.7, 794.4, 2]], "BEB_cross_section_Å²": {"8 eV": 0.0711, "10 eV": 0.473, "12 eV": 0.817, "15 eV": 2.31, "20 eV": 5.02, "30 eV": 8.49, "50 eV": 11.1, "70 eV": 11.5, "100 eV": 11.0, "200 eV": 8.46, "500 eV": 4.86, "1000 eV": 2.92}, "its_peak": {"eV": 68, "Å²": 11.5}, "BEB_rate_coefficient_for_Maxwellian_electrons_m³_per_s": {"kT = 2 eV": {"value": 5.8e-16, "with_the_methods'_highest_and_lowest_ionisation_energies": [5.1e-16, 5.8e-16]}, "kT = 3 eV": {"value": 3.5e-15, "with_the_methods'_highest_and_lowest_ionisation_energies": [3.3e-15, 3.5e-15]}, "kT = 5 eV": {"value": 1.9e-14, "with_the_methods'_highest_and_lowest_ionisation_energies": [1.9e-14, 1.9e-14]}, "kT = 10 eV": {"value": 8.9e-14, "with_the_methods'_highest_and_lowest_ionisation_energies": [8.7e-14, 8.9e-14]}}, "on_G₀W₀'s_levels": {"G₀W₀_levels_[binding_eV,kinetic_eV,electrons,make-up]": [[8.0, 15.1, 1, "40% Al 3s, 32% Al 3p"], [11.4, 23.6, 2, "98% Cl 3p"], [11.8, 23.9, 3, "96% Cl 3p"], [11.9, 25.2, 1, "88% Cl 3p"], [12.1, 21.2, 2, "91% Cl 3p"], [12.8, 22.7, 1, "91% Cl 3p"], [13.0, 22.7, 1, "91% Cl 3p"], [13.8, 27.2, 1, "69% Cl 3p"], [14.1, 28.0, 1, "63% Cl 3p"], [16.1, 53.8, 2, "79% O 2p"], [18.3, 52.1, 2, "77% O 2p"], [21.5, 50.3, 2, "70% O 2p, 26% H 1s"], [24.5, 14.4, 4, "86% Cl 3s"], [35.1, 72.0, 2, "70% O 2s, 23% H 1s"], [526.0, 793.8, 2, "100% O 1s", "DFT's"]], "BEB_cross_section_Å²": {"10 eV": 0.342, "12 eV": 0.756, "15 eV": 2.62, "20 eV": 5.58, "30 eV": 9.41, "50 eV": 12.2, "70 eV": 12.6, "100 eV": 11.9, "200 eV": 9.15, "500 eV": 5.23, "1000 eV": 3.14}, "its_peak": {"eV": 66, "Å²": 12.6}, "BEB_rate_coefficient_for_Maxwellian_electrons_m³_per_s": {"kT = 2 eV": 5.3e-16, "kT = 3 eV": 3.6e-15, "kT = 5 eV": 2.1e-14, "kT = 10 eV": 9.8e-14}, "agreement": "Its first level, at 8.02 eV, is 5% above ωB97M-V's vertical ionisation energy. Its peak is 9% above that on Hartree–Fock's levels, and its rate at kT = 3 eV is 2% above theirs."}, "in_ωB97M-V": {"dipole_moment_D": 4.0, "mean_polarisability_Å³": 10.6}, "atoms_in_ωB97X-D3(BJ)_Å": "Al 0.000 0.000 0.000; Cl 1.529 0.762 1.297; Cl 0.676 -1.439 -1.441; O -0.589 -1.408 1.315; H -0.452 -2.282 0.919; H -0.035 -1.347 2.108", "run_times": ["ωB97X-D3(BJ) relaxations of a neutral species, with its vibrations, and its single points in four functionals and with spin–orbit coupling, and its ions at that structure, its Hartree–Fock orbitals and its dipole in small fields, in PySCF (6 atoms): 412 s on 4 vCPUs (AMD EPYC).", "ωB97X-D3(BJ) single points of a neutral and its cation, with the neutral's Hartree–Fock orbitals and G0W0 levels, in PySCF (6 atoms): 40 s on 4 vCPUs (Intel Xeon)."]}